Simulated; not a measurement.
{"formula": "Ti2Ni2AlBi", "space_group": "I-42d", "property": "point defect", "of": {"defect": "N on Bi's site"}, "method": {"name": "r²SCAN supercell at one k-point, searched from several starting structures in PBEsol, corrected for its size, and set against HSE06's band edges", "program": "VASP 6.6.1, with our DFT code for the band edges and the permittivity, and pydefect 0.10.1 for the correction"}, "notes": ["N₂ is taken as no richer than at 1000 K and 1 bar, and all else is at 0 K.", "The remaining notes are on the crystal's structure and ground state.", "Without spin–orbit coupling, the gap in r²SCAN of a compound of Pb, Bi or Po can be far wider than the real one, as it is in PbTe and Bi₂Te₃."], "caution": "Some of these results are doubtful; see the notes after them.", "structure": {"cell": {"a": 5.872, "c": 11.739}, "sites": [["Ti", "8c", 0, 0, 0.2409], ["Ni", "8d", 0.2318, 0.25, 0.125], ["Al", "4a", 0, 0, 0], ["Bi", "4b", 0, 0, 0.5]], "relaxed_in": "r²SCAN", "starting_structure": "a calculated one from the Open Quantum Materials Database"}, "values": {"host_band_gap_eV": 0.66, "stable_charges": [0, -1], "transition_levels": [{"charges": "0/-1", "above_valence_band_eV": 0.41, "below_conduction_band_eV": 0.25}], "formation_energy_with_fermi_level_at_valence_band_top_eV": {"0": 6.38, "-1": 6.79, "-2": 7.46, "-3": 8.27, "-4": 9.12}, "formation_energy_with_fermi_level_in_mid_gap_eV": 6.38, "growth_for_these_energies": {"favours_the_defect": "most", "chemical_potentials_from_elements_at_0_K_eV": {"N": -3.57, "Bi": -0.05}, "in_equilibrium_with": ["the phases into which the crystal would decompose, in its place", "solid Ti₅Bi₄ from Alexandria", "solid Ti₈Bi₉ from the Materials Project", "solid Ti₆N₅ from Alexandria"]}, "unpaired_electrons": {"0": 0, "-1": 1}, "capture_of_a_carrier": {"charge_before": -1, "captures": "hole", "zero_phonon_line_eV": 0.41, "relaxation_energy_eV": 0.08, "mean_phonon_energy_meV": null, "huang_rhys_factor": null, "classical_barrier_to_nonradiative_capture_eV": null, "emission_peak_if_radiative_eV": 0.34, "emission_width_at_300_K_eV": 0.15}}, "ground_state": {"method": "r²SCAN", "program": "our DFT code", "energy_above_hull_meV_per_atom": 49, "magnetic_order": "none"}, "notes_on_the_results": {"notes": ["Charges from +2 to −4 were calculated, in a supercell of 60 atoms whose images lie 11.0 Å apart. There, at one mean-value k-point, away from Γ, VASP relaxed 28 defect structures with PBEsol, and then, with r²SCAN, the best at each charge that the defect held. A relaxation stops, often at its first step in the second functional, once it is predicted to gain under 4 meV more in the first or 8 meV in the second, and that gain is counted. One that runs out of steps may have up to 50 meV left. The size correction (after Kumagai and Oba) uses a static permittivity of 30.", "Aligned by the mean electrostatic potential, HSE06's valence-band top lies 0.15 eV below r²SCAN's, and its conduction-band bottom 0.07 eV below r²SCAN's, whose gap is 0.57 eV with the supercell's settings. These values leave out spin–orbit coupling, which hardly changes the ground state's gap. Unless it is said below, a deep level stays put while those edges move, so its depth changes by that edge's shift.", "At a charge of 0, it has 3 Ti at 1.94 to 2.17 Å and 3 Ni at 1.95 to 2.79 Å, where Bi had 4 Ni at 2.61 Å and 6 Ti at 2.94 to 3.04 Å (of which 3 Ti are now 3.35 to 4.00 Å away and 1 Ni is now 3.68 Å away), and lies 1.2 Å off the site, and one Ti atom has moved 0.9 Å towards the defect's site. At a charge of −1, with one unpaired electron and 73% of the atoms' spin on four Ti, it has 3 Ti at 1.92 to 2.14 Å and 2 Ni at 1.96 to 2.75 Å, where Bi had 4 Ni at 2.61 Å and 6 Ti at 2.94 to 3.04 Å (of which 3 Ti are now 3.37 to 4.04 Å away and 2 Ni are now 2.85 to 3.76 Å away), and lies 1.2 Å off the site, and one Ti atom has moved 0.9 Å towards the defect's site.", "These energies put the crystal 49 meV per atom above its competing phases of other formulas, so it is taken as level with them, which narrows the chemical potentials' range or fixes them.", "At a charge of −1 the defect can capture a hole from the valence-band top, which frees 0.41 eV. The atoms then move, by 1.0 amu^½ Å in mass-weighted distance, and give 0.08 eV to phonons, so the emission peaks at 0.34 eV. They relax too little within the cell for the phonons' energy to be told from noise, but by a classical estimate the band is 0.15 eV wide at half its height at 300 K. As it came, that energy is 32 meV, for a Huang–Rhys factor of 2.4, which is only for information. The two states' parabolas cross 0.37 eV up, which is the classical barrier to capture without light. Any error in HSE06's gap passes into these energies. With so little relaxation the barrier can't be told from noise either. In our tests in GaN, this method's emission peaks were 0.15 to 0.9 eV too low.", "At a charge of −2 and −4, where it isn't stable, the last carriers may be the band's own, which only so small a cell holds near the defect. The size correction reaches 1.6 eV, so the energy at a charge of −4 is less sure. An electron that might trap itself beside it wasn't sought. Only the nearest neighbours are listed, so longer bonds may be left out."], "on_the_method": {"known_error": "This sort of defect wasn't checked systematically, but donors' levels deeper than 0.1 eV were 0.4 eV from measured ones on average, and anion vacancies' 0.6 eV; formation energies were 0.5 eV off for Schottky and Frenkel pairs, nearly all in halides, and a like calculation of neutral oxygen vacancies was 0.8 eV off."}}, "run_times": {"this_property": ["Our DFT code, r²SCAN single point (12 atoms, 75 k-points): 6 s on 4 vCPUs (AMD EPYC).", "Our DFT code, HSE06 single point with band energies (12 atoms, 75 k-points, bands at 3 k-points): 64 s on 16 vCPUs (AMD EPYC).", "Our DFT code, r²SCAN single point with band energies (12 atoms, 5×5×5 k-mesh, bands at 4 k-points): 17 s on 4 vCPUs (Intel Xeon).", "Our DFT code, r²SCAN DFPT Γ-point phonons, permittivity and Born charges with their ground state (12 atoms, 200 k-points, further k-points of its own for the field's response): 92 s on 16 vCPUs (AMD EPYC).", "pydefect, finite-size charge corrections, 33 runs: 2 to 5 s each on 4 vCPUs, summing to 1.8 min.", "Its runs, timed or not, include those on the perfect crystal, and any on an element, but not those behind its hull of competing phases."]}}